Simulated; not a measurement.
{"formula": "ScCrF5", "space_group": "P2_1/c", "property": "magnetic ground state among collinear orders", "method": {"name": "r²SCAN+U (U = 1 eV on Cr)", "program": "dft", "known_error": "On oxides and halides with a U in our tests, it told rightly whether a magnet has a net moment or is an antiferromagnet in 158 of 184, missed measured ordered moments by 0.3 μB on average, and gave an order to 10 of 11 that really have none. Its competing phases and elements may have used any of our builds. Put on one zero, their energies agreed within 0.13 meV per atom in nine of ten, but about one magnetic run in fifty ended in another state."}, "notes": ["The moments are spins alone, and a site's is that within a sphere whose radius is about 0.4 of its atom's shortest bond.", "In our tests on five chlorides and bromides, the gap in r²SCAN with a U was up to 1.5 eV too narrow. We have tested no fluoride, whose gap may be several eV too narrow."], "caution": "Some of these results are doubtful; see the notes after them.", "values": {"magnetic_order": "ferromagnetic", "kind_of_order_is_decided_in_this_method": false, "net_moment_μB_per_formula_unit": 4.0, "magnetisation_T": 0.45, "site_moments_μB": {"Cr": 3.06}, "list_of_orders": [{"order": "spins opposed in none of the Cr–Cr pairs at 3.56 Å, none at 4.40 Å, all at 5.01 Å and all at 5.43 Å", "energy_meV_per_magnetic_atom": -0.1}, {"order": "parallel spins", "energy_meV_per_magnetic_atom": 0}, {"order": "spins opposed in none of the Cr–Cr pairs at 3.56 Å, none at 4.40 Å, all at 5.01 Å and none at 5.43 Å", "energy_meV_per_magnetic_atom": 0.0}, {"order": "spins opposed in none of the Cr–Cr pairs at 3.56 Å, none at 4.40 Å, none at 5.01 Å and all at 5.43 Å", "energy_meV_per_magnetic_atom": 0.2}, {"order": "spins opposed in all of the Cr–Cr pairs at 3.56 Å, none at 4.40 Å, half at 5.01 Å and none at 5.43 Å", "energy_meV_per_magnetic_atom": 2.6}]}, "structure": {"cell": {"a": 5.433, "b": 9.986, "c": 7.954, "beta": 105.61}, "sites": [["Sc", "4e", 0.0766, 0.2439, 0.363], ["Cr", "4e", 0.4978, 0.5035, 0.7231], ["F", "4e", 0.106, 0.2163, 0.6184], ["F", "4e", 0.1909, 0.605, 0.2156], ["F", "4e", 0.1932, 0.6167, 0.6617], ["F", "4e", 0.3505, 0.1046, 0.3789], ["F", "4e", 0.3527, 0.1116, 0.937]], "relaxed_in": "r²SCAN+U (U = 1 eV on Cr)", "starting_structure": "a calculated one from the Alexandria database"}, "ground_state": {"method": "r²SCAN+U", "program": "dft", "energy_above_hull_meV_per_atom": 24}, "notes_on_the_results": {"notes": ["By their coarse meshes of k-points, the list's energies can be several meV off.", "The lowest calculated mixture of competing phases rests on the fitted energy of Cr, with which that metal's compounds are usually off by 0.1 eV for each of its atoms, and seldom by over 0.3. Alloys and other metal-rich compounds of Cr are left out in r²SCAN+U, and one of them might lower the mixture.", "The magnetic order is undecided, since the lowest states are too close to rank with confidence. One of them has opposed spins and no net moment, and the values are for another.", "This is the lowest state found from 14 collinear starts. The list's distances and energies, per Cr, are from rougher runs with fewer k-points, on the structure relaxed from parallel spins. The differences below zero are too small for those runs to tell, and the lowest had no final run. The gap depends on the order: in r²SCAN+U and on the same k-points, another state, with opposed spins and no net moment, has a gap that is 0.15 eV wider. The list leaves out further states, from +0.4 up.", "The electrons with a U may settle in several states, and this is the lowest that a search found in this cell."]}}